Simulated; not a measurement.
{"formula": "Ti4SnSb2", "space_group": "I-42d", "property": "orbital make-up of the electronic states", "method": {"name": "r²SCAN, with Löwdin's projections of the states", "program": "our DFT code", "known_error": "In our tests on 61 crystals, our DFT code and VASP agreed within 0.05 eV on a centre and 1 point on a share nine times in ten, but another choice of orbitals often changes a share by 10 to 60% of itself, and typically moves a centre by 0.1 eV, or by 0.3 for an early metal's d and 0.7 for a metal's p."}, "notes": ["Our DFT code projects the states on free atoms' orbitals, made orthogonal by Löwdin's method, and our own script averages over energy, so counts and shares are approximate.", "A shell's centre is the mean energy of the middle 80% of its filled states, over all its element's atoms, and its marks are the means around their 10% and 90% points. Its count includes its share of the bonds, so a formally empty shell has one too.", "Energies are from the Fermi level, and states are counted down to −17 eV. A shell may have gaps between its marks, so its centre is a mean and needn't be a level. Weight in a distant band can pull a mark far out, and the centre too.", "Densities of states are of both spins, and are converged to about 5%, except beside narrow peaks and in dips. Those at the Fermi level are averaged over about 0.1 eV, so beside a steep edge they take in its tail.", "The rest of the states lies in shells that aren't named, such as most elements' outer s, or in no orbital, as between the atoms. Most metals' empty p shells aren't projected on, so their neighbours' counts and shares take in part of that weight.", "These states are calculated without spin–orbit coupling, which would split Sb 5p and Sn 5p."], "caution": "The crystal's structure or ground state is in some doubt; see the notes after the results.", "structure": {"cell": {"a": 8.211, "c": 8.195}, "sites": [["Ti", "16e", 0.0812, 0.1674, 0.2963], ["Sn", "4a", 0, 0, 0], ["Sb", "8d", 0.3723, 0.25, 0.125]], "relaxed_in": "r²SCAN", "starting_structure": "a calculated one from the Alexandria database"}, "values": {"filled_shells": {"Ti 3d": {"electrons_per_atom": 3.0, "centre_eV": -1.75, "lower_mark_eV": -4.8, "upper_mark_eV": -0.4}, "Sn 5s": {"electrons_per_atom": 1.4, "centre_eV": -8.1, "lower_mark_eV": -8.7, "upper_mark_eV": -5.4}, "Sn 5p": {"electrons_per_atom": 3.2, "centre_eV": -2.86, "lower_mark_eV": -5.3, "upper_mark_eV": -1.4}, "Sb 5s": {"electrons_per_atom": 1.5, "centre_eV": -10.42, "lower_mark_eV": -11.3, "upper_mark_eV": -7.8}, "Sb 5p": {"electrons_per_atom": 3.8, "centre_eV": -3.78, "lower_mark_eV": -5.6, "upper_mark_eV": -2.0}}, "states_at_the_fermi_level_per_eV_per_atom": 0.46, "mean_states_per_eV_per_atom_in_ranges_from_the_fermi_level": {"−1.5 to 0 eV": 0.66, "−0.3 to 0 eV": 0.44, "0 to 0.3 eV": 0.89, "0 to 1.5 eV": 1.28}, "shares_at_the_fermi_level_percent": {"Ti 3d": 87, "Sb 5p": 4, "Sn 5p": 3, "the rest": 6}, "states_at_the_fermi_level_per_eV_per_atom_of_its_element": {"Ti 3d": 0.7, "Sn 5s": 0.006, "Sn 5p": 0.088, "Sb 5s": 0.006, "Sb 5p": 0.065}}, "ground_state": {"method": "r²SCAN", "program": "our DFT code", "energy_above_hull_meV_per_atom": 44, "magnetic_order": "antiferromagnetic", "kind_of_order_is_decided_in_this_method": false}, "notes_on_the_results": {"notes": ["Within 1.5 eV of the Fermi level the density of states, per eV and atom and averaged over about 0.1 eV, is highest (2.19) at +1.40 eV. Within 1.5 eV of the Fermi level it is lowest (0.18) at −1.20 eV.", "The remaining notes are on the crystal's structure and ground state.", "The magnetic order is undecided, since the lowest states are too close to rank with confidence. Only some starts reach its moments, and DFT often gives such a metal moments that the real one lacks, so this one's may not be real."]}, "run_times": {"this_property": ["Our DFT code, r²SCAN single point with density of states (14 atoms, 6×6×6 k-mesh, 12×12×12 k-mesh for the density of states, spin-polarised): 3.4 min on 16 vCPUs (AMD EPYC)."]}}